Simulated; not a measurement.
{"formula": "Sc2O3", "space_group": "Ia-3", "property": "a dopant's or impurity's charge states, levels and formation energy", "of": {"defect": "interstitial Mn"}, "series": ["Guests between the atoms in Sc2O3 (Ia-3)", "Mn between the atoms in different crystals"], "results": {"r²SCAN": {"method": {"name": "r²SCAN supercell at one k-point, searched from several starting structures in PBEsol, corrected for its size, and set against HSE06's band edges", "program": "VASP 6.6.1 for the supercells and the alignment of the band edges, and our DFT code for the host's permittivities, gap in HSE06 and competing phases, with our own scripts for the search, the relaxations and the size correction", "known_error": "As it's run here, against 10 measured levels of interstitials (all in Si or Ge), this method was 0.08 eV off on average, or 7% of the gap (18% at worst), where guessing mid-gap is 27% off. Any that it didn't find in the gap (2) count as at its edge. That passed our mark. The tests of the method as it's run here weren't blind: the calculation, and our rules for which values count, were refined after results on those cases had been seen, though nothing was fitted to them. Formation energies were checked only for 8 interstitial 3d metals in Si, and were 0.43 eV (16%) from measured ones on average, and mostly too low.", "formation_energies": "They are VASP's, and aren't shifted to our DFT code's, since no repeat in that code gave one. Only one of the host's elements is set by our DFT code's formation energy of the host. VASP's PAW files here are lighter, and on 247 binary compounds such files' formation energies differed from our DFT code's by 2% on average, but by up to 0.6 eV an ion in oxides."}, "values": {"stable_charges": null, "transition_levels": null, "formation_energy_with_fermi_level_at_valence_band_top_eV": null, "formation_energy_with_fermi_level_in_mid_gap_eV": null}}, "HSE06": {"method": {"name": "HSE06 supercell at one k-point, with the atoms relaxed from where r²SCAN left them after a search in PBEsol, and also from where the other hybrid did, and corrected for its size", "program": "Our DFT code, after the semilocal runs in VASP 6.6.1, with our own scripts for the search, the relaxations and the size correction", "known_error": "As it's run here, against 9 measured levels of interstitials (all in Si or Ge), this method was 0.13 eV off on average, or 12% of the gap (28% at worst), where guessing mid-gap is 26% off. Any that it didn't find in the gap (2) count as at its edge. That missed our pass mark, since it lacked over a fifth of the levels. It gave no value for 1 more. The tests of the method as it's run here weren't blind: the calculation, and our rules for which values count, were refined after results on those cases had been seen, though nothing was fitted to them."}, "values": {"stable_charges": null, "transition_levels": null}}, "DD-RSH-CAM": {"method": {"name": "DD-RSH-CAM supercell at one k-point, with the atoms relaxed from where r²SCAN left them after a search in PBEsol, and corrected for its size", "program": "Our DFT code, after the semilocal runs in VASP 6.6.1, with our own scripts for the search, the relaxations and the size correction", "known_error": "As it's run here, against 9 measured levels of interstitials (all in Si or Ge), this method was 0.23 eV off on average, or 20% of the gap (54% at worst), and mostly too high, where guessing mid-gap is 26% off. Any that it didn't find in the gap (2) count as at its edge. That missed our pass mark, since it lacked over a fifth of the levels. It gave no value for 1 more. The tests of the method as it's run here weren't blind: the calculation, and our rules for which values count, were refined after results on those cases had been seen, though nothing was fitted to them."}, "values": {"stable_charges": null, "transition_levels": null}}}, "explaining_quantities": {"about": "These are for the first supercell, and the charges that came out stable, except those whose energy is only an estimate. Each functional relaxes from the last one's structure, and stops once it's predicted to gain under 8 meV more (16 in r²SCAN, after its first step), so distances may be a few hundredths of an Å off its own minimum, or still the last one's. One k-point can split bonds that should be equal, by as much as 6% for a soft centre in a narrow gap, and so a splitting of that size doesn't show a real distortion. A guest's move off its site may be false too. Orbitals are Kohn–Sham ones at the supercell's one k-point, which misses the band edges, and count from that functional's own valence-band top with no correction for the cell's charge, so they aren't transition levels. The nearest atoms needn't all be bonded.", "host_band_edges_on_r²SCAN's_structure_with_the_mean_potentials_aligned": {"r²SCAN": {"valence_band_top_eV": 0.0, "conduction_band_bottom_eV": 4.45}, "HSE06": {"valence_band_top_eV": -0.68, "conduction_band_bottom_eV": 5.02}}, "r²SCAN": {"moments_and_shares": "within VASP's atomic spheres", "by_charge": {"+4": {"is_settled": false, "nearest_atoms_Å": {"O": [1.91, 1.91, 1.91, 1.91, 1.91, 1.92]}, "largest_move_of_a_host_atom_Å": 0.33, "the_cell's_moment_μB": 3, "moment_on_the_guest_μB": 2.73, "highest_filled_orbital": {"eV": -0.16, "percent_on_the_guest": 0}, "lowest_empty_orbital": {"eV": 2.22, "percent_on_the_guest": 78}}, "+3": {"is_settled": false, "nearest_atoms_Å": {"O": [1.93, 1.93, 1.93, 1.93, 2.18, 2.19]}, "largest_move_of_a_host_atom_Å": 0.3, "the_cell's_moment_μB": 4, "moment_on_the_guest_μB": 3.54, "highest_filled_orbital": {"eV": 1.17, "percent_on_the_guest": 56}, "lowest_empty_orbital": {"eV": 2.67, "percent_on_the_guest": 62}}, "+2": {"is_settled": false, "no_atom_moved_in_this_functional": true, "nearest_atoms_Å": {"O": [2.12, 2.12, 2.12, 2.12, 2.12, 2.12]}, "largest_move_of_a_host_atom_Å": 0.19, "the_cell's_moment_μB": 5, "moment_on_the_guest_μB": 4.31, "highest_filled_orbital": {"eV": 1.67, "percent_on_the_guest": 64}, "lowest_empty_orbital": {"eV": 3.6, "percent_on_the_guest": 56}}, "+1": {"is_settled": false, "nearest_atoms_Å": {"O": [2.09, 2.09, 2.09, 2.09, 2.09, 2.09], "Sc": [2.58, 2.58, 2.58, 2.58, 2.59, 2.59]}, "largest_move_of_a_host_atom_Å": 0.11, "the_cell's_moment_μB": 0, "highest_filled_orbital": {"eV": 2.71, "percent_on_the_guest": 88}, "lowest_empty_orbital": {"eV": 4.67, "percent_on_the_guest": 2}}, "0": {"is_settled": false, "nearest_atoms_Å": {"O": [2.19, 2.19, 2.19, 2.19, 2.19, 2.19], "Sc": [2.58, 2.58, 2.58, 2.59, 2.59, 2.59]}, "largest_move_of_a_host_atom_Å": 0.11, "the_cell's_moment_μB": 3, "moment_on_the_guest_μB": 3.08, "highest_filled_orbital": {"eV": 3.56, "percent_on_the_guest": 56}, "lowest_empty_orbital": {"eV": 4.65, "percent_on_the_guest": 11}}}}, "HSE06": {"moments_and_shares": "Hirshfeld's and Voronoi's, in our DFT code", "by_charge": {"+4": {"is_settled": false, "nearest_atoms_Å": {"O": [1.9, 1.9, 1.9, 1.9, 1.9, 1.9]}, "largest_move_of_a_host_atom_Å": 0.34, "the_cell's_moment_μB": 3, "moment_on_the_guest_μB": 2.73, "highest_filled_orbital": {"eV": -0.18, "percent_on_the_guest": 0}, "lowest_empty_orbital": {"eV": 3.86, "percent_on_the_guest": 65}}, "+3": {"is_settled": false, "nearest_atoms_Å": {"O": [1.93, 1.93, 1.93, 1.93, 2.18, 2.18]}, "largest_move_of_a_host_atom_Å": 0.3, "the_cell's_moment_μB": 4, "moment_on_the_guest_μB": 3.49, "highest_filled_orbital": {"eV": 0.74, "percent_on_the_guest": 37}, "lowest_empty_orbital": {"eV": 4.17, "percent_on_the_guest": 55}}, "+2": {"is_settled": false, "nearest_atoms_Å": {"O": [2.12, 2.12, 2.12, 2.12, 2.12, 2.12]}, "largest_move_of_a_host_atom_Å": 0.19, "the_cell's_moment_μB": 5, "moment_on_the_guest_μB": 4.29, "highest_filled_orbital": {"eV": 1.28, "percent_on_the_guest": 48}, "lowest_empty_orbital": {"eV": 5.17, "percent_on_the_guest": 39}}, "+1": {"is_settled": false, "nearest_atoms_Å": {"O": [2.16, 2.16, 2.17, 2.17, 2.18, 2.18], "Sc": [2.6, 2.6, 2.62, 2.62, 2.66, 2.66]}, "largest_move_of_a_host_atom_Å": 0.18, "the_cell's_moment_μB": 4, "moment_on_the_guest_μB": 3.63, "highest_filled_orbital": {"eV": 3.75, "percent_on_the_guest": 58}, "lowest_empty_orbital": {"eV": 5.47, "percent_on_the_guest": 30}}, "0": {"is_settled": false, "nearest_atoms_Å": {"O": [2.2, 2.2, 2.2, 2.2, 2.2, 2.2], "Sc": [2.57, 2.58, 2.58, 2.58, 2.58, 2.58]}, "largest_move_of_a_host_atom_Å": 0.1, "the_cell's_moment_μB": 3, "moment_on_the_guest_μB": 3.08, "highest_filled_orbital": {"eV": 4.21, "percent_on_the_guest": 51}, "lowest_empty_orbital": {"eV": 5.95, "percent_on_the_guest": 2}}}}, "DD-RSH-CAM": {"moments_and_shares": "Hirshfeld's and Voronoi's, in our DFT code", "by_charge": {"+4": {"is_settled": false, "nearest_atoms_Å": {"O": [1.89, 1.89, 1.89, 1.89, 1.89, 1.89]}, "largest_move_of_a_host_atom_Å": 0.36, "the_cell's_moment_μB": 3, "moment_on_the_guest_μB": 2.96, "highest_filled_orbital": {"eV": -0.18, "percent_on_the_guest": 0}, "lowest_empty_orbital": {"eV": 5.2, "percent_on_the_guest": 49}}, "+3": {"is_settled": false, "nearest_atoms_Å": {"O": [1.92, 1.92, 1.92, 1.92, 2.16, 2.16]}, "largest_move_of_a_host_atom_Å": 0.31, "the_cell's_moment_μB": 4, "moment_on_the_guest_μB": 3.63, "highest_filled_orbital": {"eV": 0.23, "percent_on_the_guest": 21}, "lowest_empty_orbital": {"eV": 5.87, "percent_on_the_guest": 56}}, "+2": {"is_settled": false, "nearest_atoms_Å": {"O": [2.12, 2.12, 2.12, 2.12, 2.12, 2.12]}, "largest_move_of_a_host_atom_Å": 0.19, "the_cell's_moment_μB": 5, "moment_on_the_guest_μB": 4.41, "highest_filled_orbital": {"eV": 0.64, "percent_on_the_guest": 32}, "lowest_empty_orbital": {"eV": 7.04, "percent_on_the_guest": 23}}, "+1": {"is_settled": false, "nearest_atoms_Å": {"O": [2.15, 2.15, 2.17, 2.17, 2.17, 2.17], "Sc": [2.59, 2.59, 2.64, 2.64, 2.66, 2.66]}, "largest_move_of_a_host_atom_Å": 0.18, "the_cell's_moment_μB": 4, "moment_on_the_guest_μB": 3.9, "highest_filled_orbital": {"eV": 5.03, "percent_on_the_guest": 47}, "lowest_empty_orbital": {"eV": 7.26, "percent_on_the_guest": 18}}, "0": {"is_settled": false, "nearest_atoms_Å": {"O": [2.18, 2.18, 2.18, 2.18, 2.18, 2.18], "Sc": [2.6, 2.6, 2.6, 2.6, 2.6, 2.6]}, "largest_move_of_a_host_atom_Å": 0.12, "the_cell's_moment_μB": 3, "moment_on_the_guest_μB": 3.61, "highest_filled_orbital": {"eV": 5.55, "percent_on_the_guest": 35}, "lowest_empty_orbital": {"eV": 7.5, "percent_on_the_guest": 1}}, "-1": {"is_settled": false, "nearest_atoms_Å": {"O": [1.94, 2.0, 2.08], "Sc": [2.51]}, "largest_move_of_a_host_atom_Å": 0.6, "the_cell's_moment_μB": 4, "moment_on_the_guest_μB": 4.23, "highest_filled_orbital": {"eV": 5.16}, "lowest_empty_orbital": {"eV": 7.38, "percent_on_the_guest": 8}}}}}, "structure": {"host": {"relaxed_in": "r²SCAN", "relaxed_by": "our DFT code", "cell": {"a": 9.834}, "sites": [["Sc", "8a", 0, 0, 0], ["Sc", "24d", 0.2859, 0, 0.25], ["O", "48e", 0.0955, 0.1415, 0.6312]], "starting_structure": "a measured one from the Crystallography Open Database"}, "defect_in_r²SCAN": {"supercell_vectors_Å": [[0.0, 0.0, -9.834], [0.0, 9.834, 0.0], [9.834, 0.0, 0.0]], "the_16_nearest_atoms_from_the_guest_by_charge_Å": {"+4, not settled": [["O", -1.31, -0.82, -1.13], ["O", 1.13, -1.32, -0.81], ["O", -0.81, -1.13, 1.31], ["O", 1.31, 0.82, 1.13], ["O", -1.13, 1.32, 0.81], ["O", 0.82, 1.13, -1.31], ["Sc", -0.01, 0.3, 2.7], ["Sc", 0.01, -0.3, -2.7], ["Sc", 2.7, 0.01, -0.3], ["Sc", -2.7, -0.01, 0.3], ["Sc", -0.3, -2.7, -0.01], ["Sc", 0.3, 2.71, 0.01], ["O", -3.46, 1.06, -1.2], ["O", 1.2, -3.46, 1.06], ["O", 1.06, -1.2, 3.46], ["O", 3.47, -1.06, 1.2]], "+3, not settled": [["O", 1.1, -1.34, -0.86], ["O", -1.1, 1.34, 0.86], ["O", 0.85, 1.13, -1.32], ["O", -0.85, -1.13, 1.32], ["O", 1.5, 1.02, 1.23], ["O", -1.5, -1.02, -1.23], ["Sc", 2.67, 0.04, -0.29], ["Sc", -2.67, -0.05, 0.29], ["Sc", 0.04, 0.35, 2.67], ["Sc", -0.04, -0.35, -2.67], ["Sc", 0.34, 2.69, 0.04], ["Sc", -0.34, -2.69, -0.04], ["O", 1.19, -3.44, 1.05], ["O", -1.19, 3.44, -1.05], ["O", 1.06, -1.18, 3.44], ["O", -1.07, 1.18, -3.44]], "+2, not settled": [["O", 1.17, -1.45, -1.0], ["O", -1.17, 1.45, 1.0], ["O", -1.0, -1.17, 1.45], ["O", -1.46, -1.0, -1.18], ["O", 1.46, 1.0, 1.17], ["O", 1.0, 1.18, -1.46], ["Sc", -0.34, -2.64, -0.02], ["Sc", 0.35, 2.65, 0.01], ["Sc", -0.01, 0.35, 2.65], ["Sc", -2.65, -0.01, 0.34], ["Sc", 0.01, -0.34, -2.65], ["Sc", 2.65, 0.02, -0.35], ["O", 1.18, -3.42, 1.06], ["O", 3.42, -1.06, 1.18], ["O", -3.42, 1.06, -1.18], ["O", 1.06, -1.18, 3.42]], "+1, not settled": [["O", -1.15, 1.43, 1.0], ["O", 1.01, 1.15, -1.43], ["O", -1.43, -1.01, -1.15], ["O", 1.43, 1.01, 1.15], ["O", 1.15, -1.43, -1.0], ["O", -1.01, -1.16, 1.43], ["Sc", 0.33, 2.56, 0.0], ["Sc", 0.0, 0.33, 2.56], ["Sc", 0.0, -0.33, -2.56], ["Sc", 2.56, 0.0, -0.33], ["Sc", -2.56, 0.0, 0.33], ["Sc", -0.33, -2.57, 0.0], ["O", -3.42, 1.07, -1.19], ["O", 3.42, -1.07, 1.19], ["O", -1.07, 1.19, -3.42], ["O", 1.07, -1.19, 3.42]], "0, not settled": [["O", -1.5, -1.06, -1.18], ["O", 1.5, 1.06, 1.18], ["O", -1.18, 1.51, 1.06], ["O", 1.18, -1.51, -1.06], ["O", 1.06, 1.18, -1.51], ["O", -1.06, -1.18, 1.51], ["Sc", -0.02, 0.35, 2.56], ["Sc", 0.02, -0.35, -2.56], ["Sc", 2.56, 0.01, -0.35], ["Sc", 0.35, 2.56, 0.02], ["Sc", -2.56, -0.02, 0.35], ["Sc", -0.35, -2.56, -0.02], ["O", 3.41, -1.07, 1.18], ["O", 1.07, -1.18, 3.41], ["O", -3.41, 1.07, -1.18], ["O", -1.18, 3.41, -1.07]]}}}, "notes": {"on all the methods": ["Charges from +5 to −1 were calculated, in a supercell of 80 atoms whose images lie 9.8 Å apart. There, at one mean-value k-point, away from Γ, VASP relaxed 44 defect structures with PBEsol, and then, with r²SCAN, the best at each charge that the defect held. A relaxation stops, often at its first step in the second functional, once it is predicted to gain under 4 meV more in the first or 8 meV in the second (16 after its first step), and that gain is counted. One that runs out of steps may have up to 50 meV left. The size correction (after Kumagai and Oba) uses a static permittivity of 15.6.", "Only its likeliest places were calculated, so a lower one may have been missed.", "A guest that takes a host atom's site, and leaves that atom between the others, can count as this defect too, but the search often misses such forms. The values aren't compared with those of the two as separate defects, which may cost less.", "Only the nearest neighbours are listed, so longer bonds may be left out.", "Every value leaves out spin–orbit coupling, which in r²SCAN hardly changes the host's gap.", "The host was relaxed with its symmetry kept. On a coarser k-mesh that both codes took, VASP's gap with the supercell's PAW files differs from our DFT code's in HSE06 by −0.010 eV (−0.2%), and in DD-RSH-CAM by +0.015 eV (+0.2%).", "DD-RSH-CAM's share of exact exchange comes from the electronic permittivity in r²SCAN, and wasn't made self-consistent. Fitted to the screening in the random-phase approximation on r²SCAN's bands, its inverse range is 1.45 Å⁻¹.", "The search can miss a lower structure. In the quickest 59 settled defects of a random sample, twelve further random starting structures at each charge that they held lowered the least energy at some Fermi level by over 0.1 eV in 8, in r²SCAN's first supercell, and by up to 1.3 eV (26% of that gap). This record's search had no such random structures.", "To scale any error here, 0.1 eV is 1.8% of this crystal's gap in HSE06. The tests and other runs of ours that the methods' notes cite mostly used earlier builds of the programs."], "on r²SCAN": ["At a charge of −1, HSE06's search found another spin lower, by up to 0.26 eV. That may not have been run or counted in r²SCAN, so its energy there may be too high, and a level wrong or missing.", "The band edges are HSE06's, by our DFT code, 5.7 eV apart, with the top placed by VASP. Aligned by the mean electrostatic potential, HSE06's valence-band top lies 0.68 eV below r²SCAN's, and its conduction-band bottom 0.57 eV above r²SCAN's, whose gap is 4.45 eV with the supercell's settings. Unless it is said below, a deep level stays put while those edges move, so its depth changes by that edge's shift.", "The defect's levels aren't settled, since at a charge of −1 a run didn't finish or didn't settle.", "The study goes on without counting those runs of the defect, so none of the numbers below is settled. As the Fermi level rises through the gap, the defect's charge goes from +4 to +3, then +2, then +1, then 0. (+4/+3) lies 1.73 eV above the valence-band top and 3.96 eV below the conduction-band bottom. (+3/+2) lies 2.20 eV above the valence-band top and 3.50 eV below the conduction-band bottom. (+2/+1) lies 3.60 eV above the valence-band top and 2.09 eV below the conduction-band bottom. (+1/0) lies 4.55 eV above the valence-band top and 1.14 eV below the conduction-band bottom.", "At a charge of +3, with four unpaired electrons and 92% of the atoms' spin on one Mn, it has 6 O at 1.93 to 2.19 Å. At a charge of +2, with five unpaired electrons and 91% of the atoms' spin on one Mn, it has 6 O at 2.12 Å. At a charge of +4, with three unpaired electrons and 94% of the atoms' spin on one Mn, it has 6 O at 1.91 Å. At a charge of +1, it has 6 O at 2.09 Å. At a charge of 0, with three unpaired electrons and 83% of the atoms' spin on one Mn, it has 6 O at 2.19 Å and 6 Sc at 2.59 Å.", "Formation energy, not settled: 2.22 eV with the Fermi level in mid-gap (−7.40 eV at the valence-band top and 4.68 eV at the conduction-band bottom), under the conditions of growth that favour the defect most, with a chemical potential, counted from the element at 0 K, of 0.00 eV for Mn, in equilibrium with elemental Mn. Where the energy is below zero, the defect would form until it had moved the Fermi level.", "At a charge of +3 the defect can capture an electron from the conduction-band bottom, which frees 3.50 eV. Its luminescence isn't settled, since its levels aren't, so these numbers are only for information. The atoms then move, by 2.1 amu^½ Å in mass-weighted distance, and give 1.54 eV to phonons, so the emission peaks at 1.95 eV. Of that relaxation, 0.28 eV is the correction for the cell's size, mostly for the ions' polarisation beyond it. The motion and its forces are only those within the cell. By the forces that set off that motion, the phonons' mean energy is 64 meV, and so the Huang–Rhys factor is 24. That makes the band 0.74 eV wide at half its height in the cold, and 0.81 eV at 300 K. The two states' parabolas cross 0.62 eV up, which is the classical barrier to capture without light. Any error in HSE06's gap passes into these energies.", "At a charge of −1 at least one starting structure didn't settle, or moved atoms too far out for this cell, and is left out. Where Mn has a partly filled d or f shell, its levels are less sure, since r²SCAN misplaces such a shell. The spin isn't settled, since with two unpaired electrons the charge of +3 lies only about 0.10 eV higher than with four; and with one unpaired electron the charge of +2 lies only about 0.09 eV higher than with five.", "The chemical potentials rest on energies at 0 K in r²SCAN, by our DFT code, of the elements, the host and any competing phases, each relaxed within its symmetry and searched for lower magnetic states in small cells. Those phases were picked from lists of known and predicted crystals by earlier calculations and learned potentials' estimates, so one may have been missed. Unmeasured cells that seem to be only the host with a little of the guest weren't counted."], "on HSE06": ["The defect's levels aren't settled, since at a charge of −1 a run didn't finish or didn't settle. The study goes on without counting those runs of the defect, so none of the numbers below is settled.", "Our DFT code then relaxed the perfect cell and twelve of the defect's structures in HSE06, on the same lattice. The perfect cell's atoms moved by up to 0.01 Å, which gained 0.02 eV, and the defect's structures were given the same moves beforehand. The valence-band top and the gap of 5.71 eV are HSE06's by our DFT code for the crystal's own cell, whose atoms were relaxed likewise, but on a k-mesh and with its symmetry kept. That widened the gap by 0.02 eV.", "At each structure's end our DFT code searched for a lower electronic state, with the net spin free. The atoms were held in that search, so it can miss a state that is lower only once they have moved. At a charge of −1 the state that counts is that search's, with two unpaired electrons, and lies 0.26 eV below the state with four unpaired electrons from which the search began, which is part of its gain on relaxing.", "At a charge of −1 the defect was also relaxed from the structure and spin that it has in DD-RSH-CAM, which gave the state that counts, whose gain on relaxing is from there.", "As the Fermi level rises through the gap, the defect's charge goes from +4 to +3, then +2, then +1, then 0. (+4/+3) lies 1.49 eV above the valence-band top and 4.22 eV below the conduction-band bottom. (+3/+2) lies 2.08 eV above the valence-band top and 3.64 eV below the conduction-band bottom. (+2/+1) lies 4.21 eV above the valence-band top and 1.50 eV below the conduction-band bottom. (+1/0) lies 4.83 eV above the valence-band top and 0.88 eV below the conduction-band bottom.", "Counting from the valence-band top, the study from r²SCAN's energies, in HSE06's gap of 5.69 eV on r²SCAN's structure, has (+4/+3) at 1.73 eV; (+3/+2) at 2.20 eV; (+2/+1) at 3.60 eV; (+1/0) at 4.55 eV.", "At a charge of +3, with four unpaired electrons and 87% of the atoms' spin on one Mn, it has 6 O at 1.93 to 2.18 Å. At a charge of +4, with three unpaired electrons and 91% of the atoms' spin on one Mn, it has 6 O at 1.90 Å. At a charge of +2, with five unpaired electrons and 86% of the atoms' spin on one Mn, it has 6 O at 2.12 Å. At a charge of +1, with four unpaired electrons and 88% of the atoms' spin on one Mn, it has 6 O at 2.17 Å and 4 Sc at 2.61 Å. At a charge of 0, with three unpaired electrons and 85% of the atoms' spin on one Mn, it has 6 O at 2.20 Å and 6 Sc at 2.58 Å.", "The defect's own relaxation in HSE06 gained 0.04 eV at +4, 0.02 eV at +3, 0.01 eV at +2, 0.01 eV at +1, 0.01 eV at 0 and 0.38 eV at −1.", "At a charge of +3 the defect can capture an electron from the conduction-band bottom, which frees 3.64 eV. Its luminescence isn't settled, since its levels aren't, so these numbers are only for information. The atoms then move, by 2.2 amu^½ Å in mass-weighted distance, and give 1.71 eV to phonons, so the emission peaks at 1.93 eV. Of that relaxation, 0.30 eV is the correction for the cell's size, mostly for the ions' polarisation beyond it. The motion and its forces are only those within the cell. By the forces that set off that motion, the phonons' mean energy is 70 meV, and so the Huang–Rhys factor is 24. That makes the band 0.81 eV wide at half its height in the cold, and 0.87 eV at 300 K. The two states' parabolas cross 0.55 eV up, which is the classical barrier to capture without light. Any error in HSE06's gap passes into these energies.", "At a charge of −1 at least one starting structure didn't settle, or moved atoms too far out for this cell, and is left out. Where Mn has a partly filled d or f shell, its levels are less sure, since its starting structures and spins come from semilocal functionals, and a hybrid too can misplace such a shell."], "on DD-RSH-CAM": ["The defect's levels aren't settled, since at a charge of −1 a run didn't finish or didn't settle. The study goes on without counting those runs of the defect, so none of the numbers below is settled.", "Our DFT code then relaxed the perfect cell and eleven of the defect's structures in DD-RSH-CAM, on the same lattice. The perfect cell's atoms moved by up to 0.02 Å, which gained 0.06 eV, and the defect's structures were given the same moves beforehand. The valence-band top and the gap of 7.28 eV are DD-RSH-CAM's by our DFT code for the crystal's own cell, whose atoms were relaxed likewise, but on a k-mesh and with its symmetry kept. That widened the gap by 0.05 eV. DD-RSH-CAM's share of exact exchange falls from 100% at short range to 24% at long range, which is the inverse of the crystal's electronic permittivity, and is half way between at 0.3 Å.", "At each structure's end our DFT code searched for a lower electronic state, with the net spin free. The atoms were held in that search, so it can miss a state that is lower only once they have moved. At a charge of +1 the state that counts is that search's, with four unpaired electrons, and lies 1.15 eV below the state with no net spin from which the search began, which is part of its gain on relaxing. At a charge of −1 the state that counts is that search's, with four unpaired electrons, and lies 2.22 eV below the state with no net spin from which the search began, which is part of its gain on relaxing.", "As the Fermi level rises through the gap, the defect's charge goes from +4 to +3, then +2, then +1, then 0, then −1. (+4/+3) lies 1.62 eV above the valence-band top and 5.66 eV below the conduction-band bottom. (+3/+2) lies 2.44 eV above the valence-band top and 4.84 eV below the conduction-band bottom. (+2/+1) lies 5.84 eV above the valence-band top and 1.43 eV below the conduction-band bottom. (+1/0) lies 6.39 eV above the valence-band top and 0.89 eV below the conduction-band bottom. (0/−1) lies 6.53 eV above the valence-band top and 0.75 eV below the conduction-band bottom.", "Counting from the valence-band top, the study from r²SCAN's energies, in HSE06's gap of 5.7 eV, has (+4/+3) at 1.73 eV; (+3/+2) at 2.20 eV; (+2/+1) at 3.60 eV; (+1/0) at 4.55 eV. That puts (+4/+3) 3.96 eV, (+3/+2) 3.50 eV, (+2/+1) 2.09 eV and (+1/0) 1.14 eV below HSE06's conduction-band bottom.", "At a charge of +3, with four unpaired electrons and 91% of the atoms' spin on one Mn, it has 6 O at 1.92 to 2.16 Å. At a charge of +4, with three unpaired electrons and 96% of the atoms' spin on one Mn, it has 6 O at 1.89 Å. At a charge of +2, with five unpaired electrons and 89% of the atoms' spin on one Mn, it has 6 O at 2.12 Å. At a charge of +1, with four unpaired electrons and 88% of the atoms' spin on one Mn, it has 6 O at 2.16 Å and 2 Sc at 2.59 Å. At a charge of 0, with three unpaired electrons and 77% of the atoms' spin on one Mn, it has 6 O at 2.18 Å and 6 Sc at 2.60 Å.", "The defect's own relaxation in DD-RSH-CAM gained 0.11 eV at +4, 0.05 eV at +3, 0.01 eV at +2, 1.19 eV at +1, 0.02 eV at 0 and 2.73 eV at −1.", "At a charge of +3 the defect can capture an electron from the conduction-band bottom, which frees 4.84 eV. Its luminescence isn't settled, since its levels aren't, so these numbers are only for information. The atoms then move, by 2.2 amu^½ Å in mass-weighted distance, and give 1.92 eV to phonons, so the emission peaks at 2.92 eV. Of that relaxation, 0.29 eV is the correction for the cell's size, mostly for the ions' polarisation beyond it. The motion and its forces are only those within the cell. By the forces that set off that motion, the phonons' mean energy is 74 meV, and so the Huang–Rhys factor is 26. That makes the band 0.88 eV wide at half its height in the cold, and 0.94 eV at 300 K. The two states' parabolas cross 1.1 eV up, which is the classical barrier to capture without light. Any error in DD-RSH-CAM's gap passes into these energies.", "At a charge of −1 at least one starting structure didn't settle, or moved atoms too far out for this cell, and is left out. Where Mn has a partly filled d or f shell, its levels are less sure, since its starting structures and spins come from semilocal functionals, and a hybrid too can misplace such a shell."]}, "run_times": ["HSE06 single point, with a search for lower states, in our DFT code, 2 runs (80 to 81 atoms): 520 to 771 s each on 8 vCPUs (AMD EPYC, Intel Xeon).", "HSE06 relaxation, with a search for lower states, in our DFT code, 13 runs (80 to 81 atoms): 392 to 9,706 s each on 8 vCPUs (AMD EPYC, Intel Xeon).", "HSE06 band edges of the host in our DFT code (40 atoms): 44 s on 16 vCPUs (AMD EPYC).", "HSE06 relaxation of the host's own cell in our DFT code (40 atoms): 368 s on 8 vCPUs (Intel Xeon).", "HSE06 band edges of the host in our DFT code (40 atoms): 79 s on 8 vCPUs (AMD EPYC).", "DD-RSH-CAM single point, with a search for lower states, in our DFT code, 2 runs (80 to 81 atoms): 839 to 1,727 s each on 8 vCPUs (AMD EPYC, Intel Xeon).", "DD-RSH-CAM relaxation, with a search for lower states, in our DFT code, 12 runs (80 to 81 atoms): 539 to 16,296 s each on 8 vCPUs (AMD EPYC, Intel Xeon).", "DD-RSH-CAM band edges of the host in our DFT code, 2 runs (40 atoms): 67 to 193 s each on 16 vCPUs (AMD EPYC, Intel Xeon).", "DD-RSH-CAM relaxation of the host's own cell in our DFT code (40 atoms): 847 s on 8 vCPUs (Intel Xeon)."]}